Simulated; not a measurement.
{"formula": "InTi4S8", "space_group": "F-43m", "property": "band gap", "method": {"name": "HSE06, without phonons or spin–orbit coupling", "program": "dft", "known_error": "In our tests on 44 magnetic insulators of 3d metals, HSE06 missed the measured gap, mostly an edge of absorption, by 0.7 eV on average, and was usually too wide."}, "notes": ["Whether the gap is direct is judged in the zone of the magnetic cell, which is twice as large as the crystal's primitive cell and folds its bands.", "HSE06 can hold up moments and open a false gap in a compound that is really a metal, as many with one d electron or a mixed valence are.", "HSE06 with spin–orbit coupling isn't set up here for magnets.", "Spin–orbit coupling, which is left out, may change this gap.", "The remaining notes are on the crystal's structure and ground state.", "r²SCAN can give a metal moments that are too large, or that the real one lacks, and can choose the wrong order."], "caution": "Some of these results are doubtful; see the notes after them.", "structure": {"cell": {"a": 10.185}, "sites": [["In", "4a", 0, 0, 0], ["Ti", "16e", 0.3887, 0.3887, 0.3887], ["S", "16e", 0.1387, 0.1387, 0.1387], ["S", "16e", 0.6223, 0.6223, 0.6223]], "relaxed_in": "r²SCAN", "starting_structure": "a calculated one, made by putting other elements into a structure from the Materials Project or the Crystallography Open Database and relaxing it with the learned potential PET-OMat"}, "values": {"band_gap_eV": 0.93, "gap_type": "indirect", "least_direct_gap_eV": 1.23, "band_gap_with_spin_orbit_eV": null, "sizes_of_the_largest_moments_within_atomic_spheres_μB": {"Ti": 0.61}}, "ground_state": {"method": "r²SCAN", "program": "dft", "energy_above_hull_meV_per_atom": 2, "band_gap_eV": 0.0, "magnetic_order": "antiferromagnetic"}, "notes_on_the_results": {"notes": ["HSE06's state is the lower of two that were found with the d or f orbitals filled differently, by 21 meV per atom.", "The structure was relaxed as a metal's, since r²SCAN leaves it no gap.", "The remaining notes are on the crystal's structure and ground state.", "The ground state's bands, in r²SCAN, touch or overlap only slightly, and that functional can close a real gap."]}, "run_times": {"this_property": ["HSE06 single point with band energies, 3 runs (26 atoms, 32 k-points, spin-polarised): from 43 s (bands at 1 k-point) to 1.9 min (bands at 7 k-points) on 32 vCPUs (AMD EPYC), summing to 4.1 min.", "PBEsol+U single point, 5 runs (26 atoms, 4 k-points, spin-polarised): 3.9 to 5.4 min each on 4 vCPUs (AMD EPYC), summing to 24 min.", "PBEsol+U search for the lowest filling of the orbitals (26 atoms, 4 k-points, spin-polarised, light settings): 11 min on 4 vCPUs (AMD EPYC).", "PBEsol+U single point (26 atoms, 4 k-points, spin-polarised): 12 s on 4 vCPUs (AMD EPYC).", "Together these used 4.6 vCPU-hours."]}}